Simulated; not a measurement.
{"formula": "LuBiO3", "space_group": "C2/c", "property": "point defect", "of": {"defect": "N on O's site", "site": ["O", "8f", 0.0774, 0.1713, 0.0792]}, "method": {"name": "r²SCAN supercell at one k-point, searched from several starting structures in PBEsol, corrected for its size, and set against HSE06's band edges", "program": "VASP 6.6.1, with our DFT code for the band edges and the permittivity, our DFT code for the search for higher spins, and pydefect 0.10.1 for the correction", "known_error": "Twenty-four acceptors' levels were 0.26 eV from measured ones on average, and mostly too deep; formation energies were 0.5 eV off for Schottky and Frenkel pairs, nearly all in halides, and a like calculation of neutral oxygen vacancies was 0.8 eV off."}, "notes": ["The remaining notes are on the crystal's structure and ground state.", "With spin–orbit coupling a gap in r²SCAN is usually too narrow, so it needn't be nearer the real one than the gap without."], "caution": "Some of these results are doubtful; see the notes after them.", "values": {"host_band_gap_eV": 4.1, "stable_charges": null, "transition_levels": [{"charges": "+3/+1", "above_valence_band_eV": null, "below_conduction_band_eV": null}, {"charges": "+1/0", "above_valence_band_eV": null, "below_conduction_band_eV": null}, {"charges": "0/-1", "above_valence_band_eV": null, "below_conduction_band_eV": null}], "formation_energy_with_fermi_level_at_valence_band_top_eV": {"+3": null, "+2": null, "+1": null, "0": 3.81, "-1": 5.43}, "formation_energy_with_fermi_level_in_mid_gap_eV": 3.38, "growth_for_these_energies": {"favours_the_defect": "most", "chemical_potentials_from_elements_at_0_K_eV": {"N": -1.03, "O": -2.14}, "in_equilibrium_with": ["the phases into which the crystal would decompose, in its place", "elemental Bi", "N₂ gas at 1000 K and 1 bar", "solid Bi₂O₃ from the Materials Project"]}, "unpaired_electrons": {"+3": null, "+1": 0, "0": 1, "-1": 0}}, "structure": {"cell": {"a": 10.25, "b": 6.096, "c": 10.459, "beta": 108.45}, "sites": [["Lu", "4c", 0.25, 0.25, 0], ["Lu", "4e", 0, 0.2497, 0.25], ["Bi", "8f", 0.1362, 0.1689, 0.6347], ["O", "8f", 0.0774, 0.1713, 0.0792], ["O", "8f", 0.1489, 0.0356, 0.8274], ["O", "8f", 0.1673, 0.4593, 0.368]], "relaxed_in": "r²SCAN", "starting_structure": "a calculated one from the Alexandria database"}, "ground_state": {"method": "r²SCAN", "program": "our DFT code", "energy_above_hull_meV_per_atom": 31, "magnetic_order": "none"}, "notes_on_the_results": {"notes": ["Charges from +3 to −1 were calculated, in a supercell of 60 atoms whose images lie 10.3 Å apart. There, at one mean-value k-point, away from Γ, VASP relaxed 21 defect structures with PBEsol, and then, with r²SCAN, the best at each charge that the defect held. A relaxation stops, often at its first step in the second functional, once it is predicted to gain under 4 meV more in the first or 8 meV in the second, and that gain is counted. One that runs out of steps may have up to 50 meV left. The size correction (after Kumagai and Oba) uses a static permittivity of 14 to 41 by axis. Of three sites it is on the one that is lowest at a charge of −1, by 0.01 and 0.31 eV in PBEsol. Its other charges were started only there, and on another site its levels may differ. Of the six sites that O has, only three were calculated.", "Aligned by the mean electrostatic potential, HSE06's valence-band top lies 0.59 eV below r²SCAN's, and its conduction-band bottom 0.20 eV above r²SCAN's, whose gap is 3.32 eV with the supercell's settings. These values leave out spin–orbit coupling, which narrows the ground state's gap by 0.31 eV. Unless it is said below, a deep level stays put while those edges move, so its depth changes by that edge's shift.", "At a charge of −1, it has 2 Bi at 2.18 to 2.28 Å and 2 Lu at 2.25 to 2.29 Å, where O had 2 Bi at 2.19 to 2.59 Å and 2 Lu at 2.23 Å. At a charge of 0, with one unpaired electron and 52% of the atoms' spin on one N, it has 2 Bi at 2.25 to 2.41 Å and 2 Lu at 2.30 to 2.33 Å, where O had 2 Bi at 2.19 to 2.59 Å and 2 Lu at 2.23 Å. At a charge of +3, with two unpaired electrons and 86% of the atoms' spin on one N and one O, it has 1 O at 1.27 Å and 2 Lu at 2.38 to 2.42 Å, where O had 2 Bi at 2.19 to 2.59 Å and 2 Lu at 2.23 Å (of which 2 Bi are now 2.97 to 3.13 Å away), and lies 0.4 Å off the site, and one O atom has moved 1.4 Å towards the defect's site.", "At a charge of +1 it or the atoms near it can rearrange, but the best such structure that was found misses being stable by 0.51 eV where it comes nearest: it has 1 O at 1.54 Å, 1 Bi at 2.25 Å and 2 Lu at 2.26 to 2.30 Å, where O had 2 Bi at 2.19 to 2.59 Å and 2 Lu at 2.23 Å (of which 1 Bi is now 2.97 Å away), and lies 0.5 Å off the site, and one O atom has moved 1.0 Å towards the defect's site.", "These energies put the crystal 31 meV per atom above its competing phases of other formulas, so it is taken as level with them, which narrows the chemical potentials' range or fixes them.", "Where a closed shell's last filled and first empty orbitals lay close in energy and were at least partly localised, our DFT code relaxed it in r²SCAN both without spin and as a triplet. For the charge of +3, where they lay 0.43 eV apart, the triplet was then relaxed in VASP too, and there it lies 0.62 eV lower than the closed shell, and so takes its place. No state with opposed spins and no net moment was sought.", "The following capture's numbers are only for information, and aren't settled, since its level isn't. At a charge of 0 the defect can capture an electron from the conduction-band bottom, which frees 2.48 eV. The atoms then move, by 3.7 amu^½ Å in mass-weighted distance, and give 0.92 eV to phonons, so the emission peaks at 1.57 eV. Of that relaxation, 0.34 eV is the correction for the cell's size, mostly for the ions' polarisation beyond it. The motion and its forces are only those within the cell. By the forces that set off that motion, the phonons' mean energy is 44 meV, and so the Huang–Rhys factor is 21. That makes the band 0.47 eV wide at half its height in the cold, and 0.57 eV at 300 K. The two states' parabolas cross 0.67 eV up, which is the classical barrier to capture without light. Any error in HSE06's gap passes into these energies. Stiff modes rule the phonons' mean energy, so the Huang–Rhys factor is a lower bound. The electron is taken from its band's edge, though by this method it first traps itself in this crystal, by 0.43 eV, which would lower the zero-phonon line by as much. In our tests in GaN, this method's emission peaks were 0.15 to 0.9 eV too low.", "At a charge of +3 at least one starting structure didn't settle, or rearranged the whole cell, and is left out.", "This method gives each carrier all of its band edge's move from r²SCAN to HSE06, or none of it, though a carrier may really take a part. Carriers that several atoms near the defect share are given none, which may leave the calculated state too low at a charge of 0. That leaves the list of stable charges and the levels (+3/0) and (0/−1) unsettled.", "The closed shell at a charge of +1 came out unstable beside a stable open one, from whose structure it wasn't started. So a lower form or spin of it may have been missed, and its energy and levels aren't settled.", "These numbers aren't settled, and are only for information. With the Fermi level at the valence-band top, the formation energy came out at 2.78 eV at a charge of +1.", "N₂ and O₂ are taken as no richer than at 1000 K and 1 bar, and all else is at 0 K. With the Fermi level near enough to the valence-band top its energy is below zero, so it would form until it had pushed the Fermi level back.", "No charge more positive than +3 was calculated, though it may reach one, so a level may be missing, and the formation energy too high. Each charge's spin was chosen at a k-point that splits degenerate levels, and in PBEsol unless another came close there or a triplet was run as above, so a higher one may be the true one. Only the nearest neighbours are listed, so longer bonds may be left out. In such a compound of Bi, HSE06's gap may be too wide as well as too narrow, and the levels' depths err with it. The edges' error also passes into the formation energies of charged states, and of those with a shallow or localised carrier.", "With two or more holes, this defect may have a lower structure than the search found, since the atoms around it can then bond or move in more ways than were tried. So the values that this is likeliest to change aren't given, and the others are for the structures that were found.", "The remaining notes are on the crystal's structure and ground state.", "The crystal's relaxation began in space group Cc with 20 atoms in the primitive cell, and ended within 0.03 Å of the higher symmetry of space group C2/c.", "Without spin–orbit coupling, a wide gap in r²SCAN of an oxide of Bi is typically within about 10% of the measured edge of absorption."]}, "run_times": {"this_property": ["Our DFT code, r²SCAN single point (20 atoms, 32 k-points): 19 s on 4 vCPUs (Intel Xeon).", "Our DFT code, r²SCAN single point (20 atoms, 120 k-points): 14 s on 16 vCPUs (AMD EPYC).", "Our DFT code, HSE06 single point with band energies (20 atoms, 18 k-points, bands at 4 k-points): 99 s on 16 vCPUs (AMD EPYC).", "Our DFT code, r²SCAN single point with band energies (20 atoms, 64 k-points, bands at 4 k-points): 33 s on 4 vCPUs (Intel Xeon).", "Our DFT code, r²SCAN DFPT Γ-point phonons, permittivity and Born charges with their ground state (20 atoms, 32 k-points, further k-points of its own for the field's response): 71 s on 16 vCPUs (AMD EPYC).", "Our DFT code, r²SCAN DFPT Γ-point phonons with their ground state (20 atoms, 108 k-points): 2.6 min on 16 vCPUs (AMD EPYC).", "pydefect, finite-size charge corrections, 37 runs: 2 to 4 s each on 4 vCPUs, summing to 83 s.", "Our DFT code, r²SCAN relaxation of a supercell's atoms, to compare its spins, 2 runs (60 atoms, 1 k-point, 7 steps): 8.4 min and 15 min (spin-polarised) on 4 vCPUs (Intel Xeon).", "Its runs, timed or not, include those on the perfect crystal, and any on an element, but not those behind its hull of competing phases."]}}